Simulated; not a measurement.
{"formula": "La6ZnSi2", "space_group": "Immm", "property": "optical response and colour of a metal", "method": {"name": "r²SCAN", "program": "dft", "known_error": "In our tests on 21 metals, its reflectance near 633 nm missed the measured one by 4 percentage points in the median, but by 19 to 28 in copper, TiN and AuAl₂, and in an earlier test by 38 in VN."}, "notes": ["The spectrum is that of independent particles, without local fields or spin–orbit coupling. The free electrons' damping isn't calculated, but taken as 0.1 eV. The transitions between bands are smeared by 0.1 eV, and their lifetimes, which would smooth peaks and dips, are left out.", "A reflectance is a flat surface's at normal incidence, and the colour is that of its mirror reflection in daylight. They and ε are means over polarisations. The film is free-standing and has that mean ε, and the sunlight is AM1.5G. The sphere is far smaller than the wavelength, and a value for a range is a mean over photon energy.", "r²SCAN misplaces the f levels of La, so the transitions from or to them are unreliable.", "The lowest plasmon is taken as the first energy at which ε₁ rises through zero with an ε₂ under 2, or under 5 if that zero is sharp. The strongest peak of energy loss can lie far higher. Over 8 eV ε₁ often grazes zero, so the plasmon can be many eV wide, and another zero could have counted. Its energy hasn't been tested against measurement."], "structure": {"cell": {"a": 10.034, "b": 10.367, "c": 10.523}, "sites": [["La", "8l", 0, 0.199, 0.2503], ["La", "8m", 0.2914, 0, 0.3275], ["La", "8n", 0.2624, 0.1725, 0], ["Zn", "2a", 0, 0, 0], ["Zn", "2c", 0.5, 0.5, 0], ["Si", "4g", 0, 0.3667, 0], ["Si", "4j", 0.5, 0, 0.113]], "relaxed_in": "r²SCAN", "starting_structure": "a calculated one from the Alexandria database"}, "values": {"unscreened_plasma_energy_of_free_electrons_eV": 1.57, "least_unscreened_plasma_energy_over_polarisations_eV": 1.17, "polarisation_of_plasmon_and_onset": "along b", "lowest_plasmon_eV": 12.19, "interband_onset_eV": null, "reflectance_percent": {"450 nm": 54, "550 nm": 60, "633 nm": 58, "650 nm": 58}, "permittivity_at_633_nm": {"ε1": -3.6, "ε2": 22}, "interband_ε2": {"0.5 eV": 76, "0.75 eV": 49, "1 eV": 39, "1.25 eV": 35, "1.5 eV": 26, "2 eV": 22, "3 eV": 10, "5 eV": 5.6}, "plasmonic_quality_−ε1/ε2_at_633_nm": 0.16, "colour_CIELAB": {"L*": 81, "a*": -2, "b*": 4, "C*": 5}, "sunlight_absorbed_by_an_opaque_piece_percent": 40, "daylight_through_a_10_nm_film_percent": 23, "width_of_hyperbolic_range_eV": 0.0, "absorption_of_a_small_sphere_in_water_um2_per_um3": {"400 to 700 nm": 19, "700 to 1350 nm": 4.9}, "mean_interband_ε2_from_800_to_2500_nm": 42}, "ground_state": {"method": "r²SCAN", "program": "dft", "energy_above_hull_meV_per_atom": 30, "magnetic_order": "none"}, "notes_on_the_results": {"notes": ["The free electrons' plasma energy is 1.57 eV (1.2 along a, 2.0 along b and 1.5 along c). The plasmon is given for light polarised along b, where the crystal conducts best. That polarisation's ε₁ first rises through zero at 0.82 eV, but with an ε₂ of 47 that is too damped to count as a plasmon. The lowest zero that is sharp, or has little loss, is the plasmon at 12.19 eV.", "For light polarised along b, the ε₂ of the transitions between bands is already over 1 at 0.3 eV, the lowest energy that is looked at, so no onset is given. A clear window, in which it stays under 1 just above the plasmon, is looked for only where the plasmon lies under 5 eV.", "The absorption of a small sphere of it in water has no strong, clear peak between 0.5 and 5 eV, but rises to 88 μm² per μm³ by 5 eV. The sphere's plasmon needs ε₁ near −3.5 and a small ε₂.", "From 0.3 eV, the lowest energy that is looked at, to 1.78 eV, ε₁ is negative for one polarisation and positive for another. But to count as hyperbolic it has to be larger in size than ε₂ in both, and no such range is 0.05 eV wide. Within that stretch it comes nearest at 0.32 eV, where ε is 41 + 80i along a, −25 + 128i along b and 26 + 114i along c."]}, "run_times": {"this_property": ["r²SCAN single point with independent-particle optics (18 atoms, 108 k-points, 378 bands, k·p interpolation between the k-points): 68 s on 16 vCPUs (AMD EPYC)."]}}